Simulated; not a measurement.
{"material": "amorphous Ga₅₄In₂₆Zn₂₀ oxide", "nominal_atomic_percent": {"Ga": 22.5, "In": 10.83, "O": 58.33, "Zn": 8.33}, "how_its_cells_were_made": "The learned potential PET-MAD-S 1.6 cooled 6 melts of about 102 atoms (starting temperature 3000 to 3300 K) at 67 to 73 K/ps, with its pressure corrected to DFT's, to 45% of their starting temperature, and then to 300 K in a few ps. VASP, in r²SCAN+rVV10 without spin, then relaxed each glass's atoms and volume at 0 K. Springs kept the hot anions from pairing. So fast a quench leaves more disorder than a real glass has, and the composition may really crystallise or unmix.", "cell": "Number 5 of 6. One cell's values scatter about the glass's.", "atoms_in_the_cell": {"Ga": 23, "In": 11, "O": 59, "Zn": 8}, "structure": {"method": "A learned potential's quench, last relaxed in r²SCAN+rVV10 by our DFT code.", "cubic_cell_side_angstrom": 10.993, "positions_angstrom": {"Ga": [[9.67, 10.93, 4.79], [4.57, 10.36, 5.66], [2.59, 2.98, 1.81], [1.31, 2.89, 9.36], [1.71, 0.18, 5.45], [6.1, 0.72, 8.38], [1.4, 4.96, 4.26], [9.04, 10.24, 9.78], [10.48, 6.43, 6.6], [7.66, 9.9, 6.47], [3.95, 2.54, 4.85], [5.52, 6.47, 10.45], [6.75, 8.57, 8.98], [9.33, 2.62, 8.48], [0.74, 8.39, 10.7], [5.05, 8.23, 3.29], [4.67, 0.74, 2.46], [3.67, 4.46, 10.15], [6.63, 3.46, 9.18], [10.85, 9.58, 7.51], [7.79, 6.56, 6.5], [8.21, 5.73, 1.87], [3.98, 9.23, 0.46]], "In": [[4.88, 7.4, 6.77], [1.19, 8.73, 2.92], [7.38, 2.69, 3.21], [8.99, 6.07, 9.89], [7.51, 8.56, 0.95], [2.81, 10.45, 8.52], [10.66, 3.04, 5.79], [7.89, 1.34, 0.4], [1.48, 0.3, 0.5], [3.06, 6.4, 2.09], [10.66, 3.38, 1.8]], "O": [[8.61, 7.45, 2.31], [4.9, 6.39, 3.12], [0.48, 9.68, 1.11], [8.87, 2.44, 1.78], [6.2, 5.86, 6.05], [2.66, 4.01, 8.71], [8.07, 9.63, 4.68], [2.05, 4.6, 2.43], [7.38, 4.72, 3.12], [2.48, 9.24, 10.28], [9.69, 5.14, 0.94], [3.9, 9.38, 7.11], [10.97, 6.88, 9.91], [10.74, 9.63, 9.36], [2.26, 9.63, 4.59], [7.23, 8.26, 7.11], [1.15, 1.83, 1.83], [6.41, 1.24, 2.02], [5.76, 3.09, 4.74], [7.35, 10.34, 8.79], [0.39, 8.0, 6.78], [5.12, 0.1, 4.06], [1.27, 10.69, 7.19], [8.38, 3.94, 9.45], [2.75, 3.91, 5.21], [4.59, 0.17, 9.21], [3.7, 2.19, 3.03], [10.53, 9.51, 3.92], [5.42, 4.69, 9.65], [5.65, 7.14, 8.72], [8.21, 1.21, 4.45], [3.79, 6.07, 0.09], [3.75, 0.08, 0.99], [3.5, 8.54, 2.14], [6.32, 1.89, 10.18], [9.21, 1.19, 9.65], [6.22, 0.09, 6.53], [8.82, 2.78, 6.7], [0.18, 1.11, 5.01], [5.13, 8.61, 5.04], [5.56, 8.5, 10.82], [0.58, 5.03, 6.14], [0.1, 2.86, 8.01], [6.21, 9.29, 2.36], [9.07, 6.07, 7.78], [3.03, 6.61, 6.7], [1.72, 6.82, 3.98], [8.31, 8.21, 9.92], [3.68, 3.06, 0.34], [1.28, 7.22, 1.21], [6.21, 2.45, 7.7], [0.86, 3.78, 10.93], [7.19, 6.22, 0.3], [3.36, 1.02, 5.81], [1.99, 1.19, 9.73], [9.43, 10.47, 6.72], [8.47, 10.37, 0.54], [10.88, 3.91, 3.85], [9.17, 6.69, 5.27]], "Zn": [[6.97, 10.69, 3.53], [2.49, 4.84, 6.97], [4.38, 1.47, 10.58], [9.15, 8.13, 4.0], [5.86, 5.16, 4.3], [0.58, 5.65, 0.29], [2.1, 7.95, 5.7], [7.1, 2.13, 6.01]]}}, "density": {"method": "The volume that VASP's r²SCAN+rVV10 gave after the learned potential's quench.", "known_error": "It was 4% from the measured density (root mean square) in 45 oxide glasses and dense films.", "g_per_cm3": 5.42}, "thermal_conductivity": {"method": "Calculated by the harmonic theory of Allen and Feldman, in r²SCAN+rVV10 without spin, by our plane-wave PAW DFT code. That relaxed the cell's atoms again at its volume, to 0.003 eV/Å, and found its force constants by perturbation theory, at 500 eV and Γ. They were interpolated to 4×4×4 wavevectors, with the long-ranged forces of the Born charges. A mode's diffusivity sums its couplings to the others by the heat flux, and we gave that sum's delta function a Gaussian's standard deviation of 0.98 meV, which is four spacings of the lower half of the modes. The modes have Bose–Einstein statistics, and the structure is frozen at every temperature. Anharmonicity, the long free paths of sound waves, any electrons' heat and a film's interfaces are left out.", "known_error": "It usually reads low, and it failed its check on films. For about 55 bulk oxide glasses at room temperature, it gave a median 0.8 of the measured value, and 0.65 to 1.1 for eight in ten. About a quarter of those were measured as diffusivities, which we multiplied by our own heat capacities. For 19 oxide and nitride films the median was 0.8 too, but that range was 0.5 to 1.6, and it predicted the changes between one laboratory's films no better than assuming none. In–Zn and In–Ga–Zn oxides read 0.45 to 0.75, and no oxide of Hf or Zr could be checked. Other temperatures are nearly unchecked, and the cold values can be much lower still, as Si₃N₄'s was at 100 K.", "at_300_k_w_per_m_k": 0.745, "along_x_y_and_z_at_300_k_w_per_m_k": [0.744, 0.724, 0.766], "by_temperature_w_per_m_k": {"100 K": 0.44, "150 K": 0.566, "200 K": 0.648, "250 K": 0.705, "300 K": 0.745, "400 K": 0.794, "500 K": 0.821, "600 K": 0.837}}, "dielectric_response": {"method": "Perturbation theory in r²SCAN+rVV10 by our DFT code, on a shifted 2×2×2 mesh, with the ions' part from the harmonic modes at Γ. One soft mode can dominate that part in a cell.", "known_error": "These weren't themselves checked against measurements. In 356 oxide cells both constants were a median 2% above those of a method in VASP, whose static constant erred by about 25% against measured oxides. That one was 1.6 to 1.8 times too high for five of nine films with much La or Zr, and only 0.4 to 0.6 of the four highest measured constants, those of Nb₂O₅, SrTa₂O₆, LaLuO₃ and a bismuth borate.", "electronic_dielectric_constant": 3.72, "static_dielectric_constant": 11.0, "mean_born_charges_e": {"Ga": 2.85, "In": 3.18, "O": -1.99, "Zn": 2.11}}, "run_times": ["r²SCAN+rVV10 relaxation, perturbation theory with a field and Allen–Feldman sums in our DFT code (101 atoms): 614 s on 16 vCPUs (AMD EPYC)."]}